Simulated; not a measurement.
{"material": "amorphous SiO₂/largely crystalline HfO₂ with an oxide layer of 50% In and 50% La, at 10.9×10¹⁴ cations/cm²", "family": "thinner and thicker dipole layers between amorphous silica and largely crystalline hafnia", "design": {"dopant": "In", "codopant": "La", "share": 50, "cations": 12}, "added_cations_1e14_per_cm2": {"In": 5.44, "La": 5.44}, "method": "Learned potentials made this structure. NEP89 quenched the two films, and PET-MAD relaxed them, and then, with every mass set to 25 u, melted the middle of the stack at 5000 K, held it at 3200 K for 4.5 ps, cooled it to 1400 K in 9 ps and then to 100 K, and relaxed it. r²SCAN at 500 eV (PAW, Γ point, dipole correction) then relaxed it for up to 12 steps, towards 0.12 eV/Å. Atoms tagged 0 stayed where the potentials put them, and those tagged 2 moved as one body. The undoped stacks' and crystalline oxides' values were calculated beforehand in the DFT code, with the same PAW files. A threshold shift is the vacuum step of a blank, which is the same stack with a layer of HfO₂, less this stack's. The blank's layer has as many cations as this one. What HSE06 adds to the blank is taken from a blank with eight. No cell was tested for whether bonds still join the silica to the hafnia.", "check_against_measurements": "At this dose the method failed its check. With La, Al and Y, mean shifts from the blank were 0.37 V off, where predicting no shift gives 0.29, though the three came out in the measured order. From the stack with no layer, which wasn't the check's zero, they were 0.20 V off. The measured values were interpolated or scaled from other doses, and the other elements and quantities are unchecked at this one. No measured shift was compared for In. Measured with La alone, in other stacks: −55 mV for each 10¹⁴/cm² (Suarez-Segovia et al., IEEE Electron Device Letters), and −0.35 V from a cap of unknown dose (Sato et al., VLSI Symposium 2008).", "limits": "There is no silicon channel, gate metal or fixed charge, and the layer was put at the interface by hand. The potentials have no explicit long-range electrostatics. PET-MAD's energies favour large dipoles more than r²SCAN's do, so it probably exaggerates differences between layers. The slab's free faces can set its gap. The melt's height is fixed by an assumed volume for each oxide, which the added thickness mostly repeats.", "note": "This is one small glass. Its step scatters from glass to glass by 0.6 to 1.2 V, depending on the layer, so only the mean of many is a prediction. A state's shares are as the DFT code divides it among the atoms, and another division would give other shares.", "zero_of_the_shifts": "The blank only adds HfO₂ to HfO₂, which should shift nothing, yet its vacuum step lies 0.41 ± 0.05 V from that of the stack with no layer, for an unknown cause. So the zero of these shifts is unsure by about that much, and those from the blank were mostly more negative than the measured ones.", "threshold_shift_of_all_cells_V": {"mean": -0.712, "standard_error": 0.066, "cells": 126, "mean_from_the_stack_with_no_layer": -0.309}, "r2SCAN": {"vacuum_step_hafnia_less_silica_eV": -1.136, "slab_gap_eV": 2.991, "highest_filled_state_shares": {"Si": 0.0, "O": 0.96, "Hf": 0.04, "In": 0.0, "La": 0.0}, "lowest_empty_state_shares": {"Si": 0.02, "O": 0.57, "Hf": 0.08, "In": 0.29, "La": 0.05}, "threshold_shift_V": -0.179, "largest_force_left_eV_per_angstrom": 0.088, "dopants": {"In": {"effective_coordination_number": 4.42, "oxygen_bond_angstrom": 2.092, "share_of_its_oxygens_on_Si": 0.38, "share_of_its_oxygens_on_Hf": 0.62}, "La": {"effective_coordination_number": 5.81, "oxygen_bond_angstrom": 2.46, "share_of_its_oxygens_on_Si": 0.35, "share_of_its_oxygens_on_Hf": 0.71}}, "Si_O_Si_bridges": 39, "oxygens_on_one_Si": 18, "O_O_bonds": 0}, "structure_from_the_learned_potentials": {"cell_angstrom": [10.5, 10.5, 30.0], "elements": "Si Si Si Si O Si O O O O O O O O Si O Si O O O O Si Si O Si O Si Si O Si O Si O O Si O O Si Si O Si O O O Si O Si O O O O O O O O Si O O O Si O O O O O O Si O O O Si O O O O Hf Hf Hf O O Hf O Hf O Hf O O Hf O O Hf Hf O O Hf Hf O O Hf Hf O O O O Hf O O Hf O Hf O O Hf O O O O O O O Hf O O O O Hf Hf O O O O O Hf Hf O O O O O O O O Hf Hf In O O In O La O La O O O O O La O In La La In O In O O O O O In O La O", "tags": "101101010100101010011001100100000010100100011100110111110010110101011110122222222111122111122121111111221112212121212212111211212211122212122222111111111111111111111111111111", "positions_angstrom": [[3.725, 0.081, 14.282], [0.029, 0.477, 6.013], [2.67, 4.789, 11.312], [1.35, 1.041, 9.642], [0.359, 4.674, 5.374], [0.097, 3.53, 10.971], [9.82, 3.483, 7.396], [7.234, 0.654, 11.514], [0.684, 6.24, 7.584], [3.671, 9.236, 10.285], [0.181, 1.954, 5.362], [3.672, 9.9, 7.665], [10.354, 7.206, 10.036], [10.15, 7.222, 5.385], [4.714, 3.848, 9.322], [7.643, 7.976, 5.463], [10.356, 5.963, 8.941], [6.54, 6.491, 7.261], [8.519, 3.264, 5.093], [5.524, 2.815, 10.189], [10.464, 6.636, 12.621], [5.299, 6.483, 8.273], [2.772, 0.63, 7.064], [2.191, 0.689, 10.997], [7.048, 10.051, 10.316], [7.267, 3.893, 7.315], [9.726, 9.904, 8.534], [3.986, 5.986, 13.676], [4.418, 3.445, 7.764], [9.18, 8.419, 5.89], [9.658, 9.838, 5.214], [4.358, 3.107, 6.194], [4.987, 6.878, 5.182], [2.139, 1.494, 8.292], [1.663, 9.087, 18.796], [1.559, 10.446, 6.222], [3.638, 9.598, 15.56], [0.732, 6.16, 5.954], [6.57, 6.749, 5.673], [5.855, 10.413, 9.264], [3.713, 6.039, 5.845], [9.44, 8.628, 7.509], [3.912, 6.239, 7.449], [5.453, 5.351, 9.4], [4.563, 9.433, 8.962], [3.228, 4.118, 9.978], [8.556, 4.02, 8.27], [9.779, 0.637, 7.458], [4.985, 10.263, 13.28], [2.389, 10.073, 13.443], [2.232, 6.563, 5.452], [0.332, 2.171, 10.135], [5.249, 7.992, 8.764], [0.115, 0.48, 12.636], [8.437, 3.235, 9.642], [1.445, 10.274, 12.102], [7.074, 5.351, 5.022], [8.817, 5.601, 8.593], [9.454, 3.584, 12.114], [9.993, 3.36, 5.785], [0.339, 4.718, 9.86], [3.56, 1.656, 14.48], [3.708, 4.437, 5.497], [0.597, 10.101, 9.352], [3.584, 1.677, 6.105], [3.845, 4.908, 12.446], [7.146, 3.866, 5.691], [1.452, 3.889, 11.945], [1.2, 8.729, 11.709], [8.481, 9.879, 9.576], [0.837, 7.209, 11.375], [5.812, 2.971, 5.46], [4.544, 3.486, 19.768], [0.834, 6.822, 24.925], [7.837, 6.822, 24.918], [4.337, 0.203, 23.447], [6.086, 2.868, 24.548], [7.836, 0.205, 23.449], [6.086, 4.338, 23.155], [9.589, 6.867, 22.962], [9.586, 2.868, 24.554], [9.462, 5.495, 19.157], [6.172, 9.505, 20.709], [5.48, 6.017, 14.228], [7.324, 7.148, 18.764], [6.088, 6.866, 22.962], [9.587, 4.339, 23.164], [2.636, 4.371, 20.476], [6.898, 7.97, 16.914], [4.243, 5.355, 21.348], [6.756, 4.406, 14.179], [7.837, 5.453, 23.445], [7.832, 4.016, 24.975], [8.728, 0.941, 17.559], [0.837, 5.455, 23.45], [7.024, 0.357, 13.597], [6.322, 5.38, 18.901], [0.833, 0.412, 16.274], [3.184, 3.384, 15.313], [2.612, 0.694, 20.848], [6.253, 0.538, 15.609], [5.588, 8.218, 19.194], [2.583, 1.619, 22.965], [2.585, 9.591, 23.164], [9.404, 4.235, 20.697], [0.912, 10.449, 21.37], [7.422, 3.056, 20.666], [0.834, 0.206, 23.451], [6.088, 1.616, 22.965], [6.032, 4.552, 20.756], [2.583, 6.87, 22.967], [1.111, 3.007, 15.196], [4.336, 5.454, 23.446], [3.566, 7.501, 13.253], [4.338, 6.82, 24.92], [8.663, 0.921, 14.733], [9.585, 9.59, 23.159], [4.337, 4.013, 24.973], [4.431, 10.49, 21.343], [6.087, 9.588, 23.158], [7.878, 1.536, 19.5], [7.902, 0.116, 21.133], [7.844, 5.41, 21.346], [0.836, 1.573, 24.925], [8.204, 6.012, 14.19], [7.568, 1.946, 16.185], [2.586, 2.867, 24.55], [9.295, 7.908, 18.274], [7.835, 9.264, 24.975], [0.833, 9.265, 24.976], [0.423, 10.164, 18.819], [0.779, 4.812, 21.302], [0.49, 6.439, 18.2], [2.585, 8.118, 24.552], [4.337, 9.262, 24.974], [0.836, 4.016, 24.978], [2.121, 2.424, 20.051], [7.836, 1.573, 24.924], [7.659, 8.052, 20.524], [4.336, 1.571, 24.919], [2.586, 4.34, 23.161], [9.586, 1.619, 22.968], [6.087, 8.116, 24.548], [9.585, 8.117, 24.548], [7.253, 2.938, 11.296], [1.719, 8.22, 17.406], [6.282, 0.239, 19.145], [9.771, 9.677, 17.109], [1.933, 5.134, 18.823], [8.019, 6.804, 11.899], [0.421, 6.054, 16.26], [9.825, 8.618, 20.934], [9.706, 2.591, 19.528], [8.274, 3.674, 15.403], [2.164, 6.332, 11.074], [6.842, 2.572, 17.967], [6.596, 8.632, 11.063], [0.933, 2.117, 17.917], [6.966, 4.88, 12.18], [0.207, 1.188, 14.502], [1.653, 8.017, 15.103], [10.281, 4.775, 14.291], [4.639, 8.681, 11.934], [5.315, 3.728, 15.688], [5.131, 3.726, 17.816], [1.242, 7.84, 19.767], [7.462, 8.868, 13.546], [2.948, 10.034, 19.111], [2.881, 5.436, 14.772], [9.915, 8.606, 15.353], [8.006, 7.802, 15.198], [3.144, 3.004, 17.199], [5.167, 9.643, 17.376], [6.72, 2.472, 13.432]]}, "structure_after_r2SCAN": {"cell_angstrom": [10.5, 10.5, 30.0], "elements": "Si Si Si Si O Si O O O O O O O O Si O Si O O O O Si Si O Si O Si Si O Si O Si O O Si O O Si Si O Si O O O Si O Si O O O O O O O O Si O O O Si O O O O O O Si O O O Si O O O O Hf Hf Hf O O Hf O Hf O Hf O O Hf O O Hf Hf O O Hf Hf O O Hf Hf O O O O Hf O O Hf O Hf O O Hf O O O O O O O Hf O O O O Hf Hf O O O O O Hf Hf O O O O O O O O Hf Hf In O O In O La O La O O O O O La O In La La In O In O O O O O In O La O", "tags": "101101010100101010011001100100000010100100011100110111110010110101011110122222222111122111122121111111221112212121212212111211212211122212122222111111111111111111111111111111", "positions_angstrom": [[3.89, 0.206, 14.183], [0.029, 0.477, 6.013], [2.756, 4.85, 11.272], [1.349, 1.079, 9.635], [0.359, 4.674, 5.374], [0.183, 3.582, 11.004], [9.82, 3.483, 7.396], [7.282, 0.72, 11.446], [0.684, 6.24, 7.584], [3.712, 9.295, 10.29], [0.181, 1.954, 5.362], [3.672, 9.9, 7.665], [10.4, 7.247, 10.014], [10.15, 7.222, 5.385], [4.73, 3.844, 9.311], [7.643, 7.976, 5.463], [10.355, 5.978, 8.94], [6.54, 6.491, 7.261], [8.519, 3.264, 5.093], [5.538, 2.823, 10.194], [10.617, 6.714, 12.587], [5.299, 6.483, 8.273], [2.772, 0.63, 7.064], [2.271, 0.761, 10.932], [7.062, 10.103, 10.278], [7.267, 3.893, 7.315], [9.726, 9.904, 8.534], [4.125, 6.077, 13.598], [4.418, 3.445, 7.764], [9.18, 8.419, 5.89], [9.658, 9.838, 5.214], [4.358, 3.107, 6.194], [4.987, 6.878, 5.182], [2.139, 1.494, 8.292], [1.934, 9.303, 18.664], [1.559, 10.446, 6.222], [3.819, 9.744, 15.468], [0.732, 6.16, 5.954], [6.57, 6.749, 5.673], [5.88, 10.43, 9.208], [3.713, 6.039, 5.845], [9.44, 8.628, 7.509], [3.912, 6.239, 7.449], [5.464, 5.342, 9.384], [4.58, 9.447, 8.95], [3.243, 4.115, 9.949], [8.556, 4.02, 8.27], [9.779, 0.637, 7.458], [5.148, 10.352, 13.2], [2.576, 10.163, 13.332], [2.232, 6.563, 5.452], [0.372, 2.23, 10.151], [5.242, 7.99, 8.776], [0.236, 0.499, 12.589], [8.446, 3.214, 9.621], [1.571, 10.323, 12.041], [7.074, 5.351, 5.022], [8.817, 5.601, 8.593], [9.557, 3.617, 12.149], [9.993, 3.36, 5.785], [0.354, 4.762, 9.878], [3.73, 1.785, 14.343], [3.708, 4.437, 5.497], [0.582, 10.139, 9.372], [3.584, 1.677, 6.105], [3.961, 5.002, 12.366], [7.146, 3.866, 5.691], [1.546, 3.97, 11.948], [1.33, 8.779, 11.652], [8.491, 9.872, 9.563], [0.948, 7.267, 11.313], [5.812, 2.971, 5.46], [4.86, 3.688, 19.68], [1.176, 7.222, 24.716], [8.179, 7.222, 24.709], [4.679, 0.603, 23.239], [6.428, 3.268, 24.339], [8.178, 0.605, 23.24], [6.428, 4.738, 22.946], [9.931, 7.267, 22.754], [9.928, 3.267, 24.346], [9.816, 5.614, 18.96], [6.478, 9.765, 20.568], [5.642, 6.162, 14.072], [7.593, 7.37, 18.682], [6.43, 7.266, 22.754], [9.929, 4.738, 22.955], [2.967, 4.67, 20.314], [7.12, 8.15, 16.835], [4.584, 5.676, 21.147], [6.936, 4.549, 14.081], [8.179, 5.853, 23.236], [8.174, 4.415, 24.766], [9.011, 1.18, 17.413], [1.179, 5.855, 23.242], [7.179, 0.454, 13.531], [6.603, 5.598, 18.744], [1.065, 0.499, 16.115], [3.385, 3.488, 15.238], [2.957, 1.028, 20.658], [6.429, 0.681, 15.527], [5.846, 8.42, 19.139], [2.925, 2.018, 22.757], [2.927, 9.991, 22.955], [9.73, 4.455, 20.557], [1.252, 10.808, 21.174], [7.752, 3.31, 20.532], [1.176, 0.605, 23.242], [6.43, 2.015, 22.756], [6.355, 4.786, 20.625], [2.925, 7.269, 22.758], [1.305, 3.126, 15.157], [4.678, 5.854, 23.238], [3.627, 7.571, 13.199], [4.68, 7.22, 24.712], [8.83, 1.029, 14.631], [9.928, 9.99, 22.95], [4.679, 4.413, 24.765], [4.78, 10.846, 21.142], [6.429, 9.987, 22.95], [8.156, 1.8, 19.346], [8.209, 0.425, 20.969], [8.169, 5.708, 21.116], [1.178, 1.973, 24.717], [8.357, 6.142, 14.13], [7.76, 2.096, 16.069], [2.928, 3.267, 24.342], [9.556, 8.081, 18.151], [8.177, 9.664, 24.767], [1.175, 9.665, 24.767], [0.653, 10.339, 18.676], [1.107, 5.113, 21.105], [0.805, 6.639, 18.083], [2.927, 8.518, 24.343], [4.679, 9.662, 24.766], [1.179, 4.415, 24.769], [2.406, 2.731, 19.865], [8.179, 1.972, 24.716], [7.979, 8.35, 20.388], [4.678, 1.971, 24.711], [2.928, 4.74, 22.953], [9.928, 2.018, 22.76], [6.429, 8.516, 24.339], [9.927, 8.516, 24.34], [7.282, 3.016, 11.268], [1.998, 8.418, 17.292], [6.614, 0.42, 18.955], [9.968, 9.849, 16.981], [2.354, 5.45, 18.644], [8.15, 6.957, 11.855], [0.681, 6.25, 16.145], [10.119, 8.994, 20.751], [10.003, 2.787, 19.402], [8.48, 3.804, 15.275], [2.26, 6.384, 10.978], [7.078, 2.795, 17.838], [6.643, 8.682, 11.027], [1.171, 2.236, 17.79], [7.112, 5.009, 12.088], [0.364, 1.332, 14.402], [1.829, 8.19, 14.992], [10.459, 4.902, 14.254], [4.722, 8.743, 11.914], [5.514, 3.883, 15.571], [5.366, 3.949, 17.709], [1.53, 8.079, 19.664], [7.631, 8.981, 13.455], [3.192, 10.306, 18.932], [3.08, 5.506, 14.723], [10.088, 8.756, 15.234], [8.204, 7.94, 15.117], [3.396, 3.103, 17.112], [5.359, 9.784, 17.279], [6.862, 2.585, 13.378]]}, "run_times": ["melt and quench of 2 cells with the learned potential PET-MAD, 64 runs (174 atoms): 2,218 to 4,965 s each on 4 vCPUs (AMD EPYC, Intel Xeon).", "r²SCAN relaxation, 128 runs (174 atoms): 149 to 1,180 s each on 16 vCPUs (AMD EPYC, Intel Xeon).", "HSE06 single point, 4 runs (174 atoms): 470 to 795 s each on 16 vCPUs (AMD EPYC, Intel Xeon)."]}